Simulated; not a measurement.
{"formula": "Ag3PO4", "space_group": "P-43n", "property": "the gap and the moments in HISS, a hybrid with two range separations", "method": {"name": "a middle-range hybrid, starting from the crystal as relaxed in r²SCAN", "program": "dft", "run_in": "HISS", "in_general": "HISS has exact exchange only at middle range (Lucero et al., 2012). Spin–orbit coupling and zero-point motion are left out. Allowing for those, in our tests it usually beat HSE06 in main-group semiconductors above 1.5 eV (tetrahedral ones mostly within 0.3), copper and silver halides, and wide-gap ionic crystals, though there it stays too narrow. Narrower gaps were too wide, and transition-metal oxides' by up to 3 eV. The DFT code gives the levels and the moments, and our own scripts find the band edges among them.", "caveats": ["The authors of HISS fitted its three parameters partly to the band gaps of a small set of solids, and this crystal may have been among them."]}, "notes": ["The DFT code calculated the crystal as relaxed in r²SCAN, with no atom moved, in HISS, which has exact exchange only at middle range, on PBE: at most 36%, where two electrons are 0.8 Å apart, and none where they meet or are far apart."], "values": {"band_gap_by_HISS_in_eV": 2.64, "excess_of_the_least_direct_gap_over_the_band_gap_by_HISS_in_eV": 0.14}, "structure": {"cell": {"a": 6.019}, "sites": [["Ag", "6c", 0.25, 0.5, 0], ["P", "2a", 0, 0, 0], ["O", "8e", 0.1488, 0.1488, 0.1488]], "relaxed_in": "r²SCAN", "starting_structure": "a measured one from the Crystallography Open Database"}, "notes_on_the_results": {"notes": ["Band gap (HISS): 2.64 eV, indirect, from M to Γ. The least direct gap is 2.78 eV, at Γ. r²SCAN's own gap is 0.59 eV, and its least direct gap is 0.72 eV."]}, "run_times": {"this_calculation": ["HISS single point with band energies (16 atoms, 5×5×5 k-mesh, bands at 2 k-points): 2.5 min on 16 vCPUs (Intel Xeon)."]}}